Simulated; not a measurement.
{"formula": "C16H14ClNO3S", "space_group": "P1", "property": "Bader charges", "method": {"name": "r²SCAN+rVV10, with Bader's analysis of the density", "program": "our DFT code", "known_error": "In our tests on over 100 crystals, our DFT code's and VASP's mean charges of an element differed by 0.01 e in the median, and by about 0.3 e at most, in perchlorates, where our DFT code's match a calculation with all the electrons."}, "notes": ["Sites are numbered by element in the order of the structure's list, and are given only where an element's atoms differ by 0.05 e or more.", "A Bader charge is not an oxidation state: in a salt it's usually smaller, and in an alloy it also counts how the atoms share the space.", "Our own script averages the atoms' charges, and gives any maximum of the density on a bond between two like atoms of a non-metal or metalloid to those atoms.", "The remaining notes are on the crystal's structure and ground state.", "In a crystal of molecules, the gap in r²SCAN+rVV10 was typically 35 to 45% narrower than by G₀W₀ in our tests."], "structure": {"cell": {"a": 3.968, "b": 7.446, "c": 12.333, "alpha": 97.1, "beta": 92.77, "gamma": 99.51}, "sites": [["C", "1a", 0, 0, 0], ["C", "1a", 0.0004, 0.2861, 0.3963], ["C", "1a", 0.2026, 0.1301, 0.5183], ["C", "1a", 0.1903, 0.2931, 0.5891], ["C", "1a", 0.3136, 0.9825, 0.5606], ["C", "1a", 0.2925, 0.3115, 0.6997], ["C", "1a", 0.4068, 1.0029, 0.6715], ["C", "1a", 0.4012, 0.1646, 0.7417], ["C", "1a", 0.4786, 0.8108, 0.2659], ["C", "1a", 0.6651, 0.5428, 0.1838], ["C", "1a", 0.7179, 0.4328, 0.0876], ["C", "1a", 0.7465, 0.4921, 0.2855], ["C", "1a", 0.844, 0.2688, 0.0943], ["C", "1a", 0.9147, 0.5357, 0.9255], ["C", "1a", 0.8838, 0.3322, 0.2912], ["C", "1a", 0.9272, 0.2186, 0.1958], ["H", "1a", 0.0161, 0.9454, 0.9149], ["H", "1a", 0.0284, 0.4163, 0.8978], ["H", "1a", 0.0339, 0.096, 0.2027], ["H", "1a", 0.1097, 0.6392, 0.9737], ["H", "1a", 0.2542, 0.0235, 0.0429], ["H", "1a", 0.3234, 0.856, 0.5081], ["H", "1a", 0.2865, 0.4377, 0.7528], ["H", "1a", 0.2914, 0.7353, 0.3134], ["H", "1a", 0.3749, 0.9245, 0.238], ["H", "1a", 0.4827, 0.1753, 0.8277], ["H", "1a", 0.7161, 0.8659, 0.3163], ["H", "1a", 0.7041, 0.5764, 0.3599], ["H", "1a", 0.8114, 0.5913, 0.8559], ["H", "1a", 0.8232, 0.9032, 0.0393], ["O", "1a", 0.5382, 0.6967, 0.1695], ["O", "1a", 0.6309, 0.4847, 0.9896], ["O", "1a", 0.8765, 0.1688, 0.997], ["N", "1a", 0.0979, 0.1314, 0.4109], ["S", "1a", 0.0385, 0.4485, 0.5149], ["Cl", "1a", 0.5342, 0.8179, 0.7264]], "relaxed_in": "r²SCAN+rVV10", "starting_structure": "a measured one from the Crystallography Open Database"}, "values": {"mean_charges_e": {"C": 0.25, "H": 0.06, "O": -1.16, "N": -1.27, "S": 0.21, "Cl": -0.27}, "charges_of_unlike_sites_e": {"C1": 0.44, "C2": 0.53, "C3": 0.51, "C4": -0.22, "C5": 0.03, "C6": 0.02, "C7": 0.04, "C8": 0.02, "C9": 0.44, "C10": 0.57, "C11": 0.61, "C12": -0.02, "C13": 0.54, "C14": 0.45, "C15": 0.03, "C16": 0.0, "H1": 0.06, "H2": 0.06, "H3": 0.07, "H4": 0.05, "H5": 0.04, "H6": 0.08, "H7": 0.07, "H8": 0.03, "H9": 0.05, "H10": 0.11, "H11": 0.07, "H12": 0.05, "H13": 0.02, "H14": 0.06}, "mean_basin_volumes_Å3": {"C": 9.4, "H": 6.2, "O": 13.6, "N": 15.7, "S": 26.5, "Cl": 31.8}}, "ground_state": {"method": "r²SCAN+rVV10", "program": "our DFT code", "energy_above_hull_meV_per_atom": 275, "magnetic_order": "none"}, "notes_on_the_results": {"notes": ["The remaining notes are on the crystal's structure and ground state.", "Its volume ends 7% smaller than in the measured structure from which it began. The calculation leaves out thermal and zero-point expansion."]}, "run_times": {"this_property": ["Our DFT code, r²SCAN+rVV10 single point with Bader charges (36 atoms, 112 k-points): 47 s on 16 vCPUs (Intel Xeon)."]}}